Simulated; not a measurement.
{"formula": "NbVWMo3", "space_group": "P2_1/m", "property": "optical response and colour of a metal", "method": {"name": "r²SCAN", "program": "dft", "known_error": "In our tests on 21 metals, its reflectance near 633 nm missed the measured one by 4 percentage points in the median, but by 19 to 28 in copper, TiN and AuAl₂, and in an earlier test by 38 in VN."}, "notes": ["The spectrum is that of independent particles, without local fields or spin–orbit coupling. The free electrons' damping isn't calculated, but taken as 0.1 eV. The transitions between bands are smeared by 0.1 eV, and their lifetimes, which would smooth peaks and dips, are left out.", "A reflectance is a flat surface's at normal incidence, and the colour is that of its mirror reflection in daylight. They and ε are means over polarisations. The film is free-standing and has that mean ε, and the sunlight is AM1.5G. The sphere is far smaller than the wavelength, and a value for a range is a mean over photon energy.", "The lowest plasmon is taken as the first energy at which ε₁ rises through zero with an ε₂ under 2, or under 5 if that zero is sharp. The strongest peak of energy loss can lie far higher. Over 8 eV ε₁ often grazes zero, so the plasmon can be many eV wide, and another zero could have counted. Its energy hasn't been tested against measurement."], "structure": {"cell": {"a": 7.032, "b": 3.148, "c": 8.935, "beta": 108.53}, "sites": [["Nb", "2e", 0.0007, 0.25, 0.1273], ["V", "2e", 0.6618, 0.25, 0.7882], ["W", "2e", 0.0001, 0.25, 0.6225], ["Mo", "2e", 0.3362, 0.25, 0.4585], ["Mo", "2e", 0.3403, 0.25, 0.9601], ["Mo", "2e", 0.6615, 0.25, 0.2922]], "relaxed_in": "r²SCAN", "starting_structure": "a calculated one from the Alexandria database"}, "values": {"unscreened_plasma_energy_of_free_electrons_eV": 6.72, "least_unscreened_plasma_energy_over_polarisations_eV": 6.37, "polarisation_of_plasmon_and_onset": "in the direction in which the crystal conducts best", "lowest_plasmon_eV": 11.31, "interband_onset_eV": null, "reflectance_percent": {"450 nm": 58, "550 nm": 59, "633 nm": 60, "650 nm": 61}, "permittivity_at_633_nm": {"ε1": -2.0, "ε2": 28}, "interband_ε2": {"0.5 eV": 67, "0.75 eV": 40, "1 eV": 38, "1.25 eV": 38, "1.5 eV": 33, "2 eV": 27, "3 eV": 20, "5 eV": 19}, "plasmonic_quality_−ε1/ε2_at_633_nm": 0.07, "colour_CIELAB": {"L*": 81, "a*": 0, "b*": 1, "C*": 1}, "sunlight_absorbed_by_an_opaque_piece_percent": 34, "daylight_through_a_10_nm_film_percent": 15, "width_of_hyperbolic_range_eV": 0.0, "absorption_of_a_small_sphere_in_water_um2_per_um3": {"400 to 700 nm": 10, "700 to 1350 nm": 3.8}, "mean_interband_ε2_from_800_to_2500_nm": 40}, "ground_state": {"method": "r²SCAN", "program": "dft", "energy_above_hull_meV_per_atom": 49, "magnetic_order": "none"}, "notes_on_the_results": {"notes": ["The free electrons' plasma energy is 6.72 eV (7.2 along b, 6.6 nearly perpendicular to the bc plane and 6.4 at 4° from c). The plasmon is given for light polarised in the direction in which the crystal conducts best. That polarisation's ε₁ first rises through zero at 3.20 eV, but with an ε₂ of 21 that is too damped to count as a plasmon. The lowest zero that is sharp, or has little loss, is the plasmon at 11.31 eV.", "For light polarised in the direction in which the crystal conducts best, the ε₂ of the transitions between bands is already over 1 at 0.3 eV, the lowest energy that is looked at, so no onset is given. A clear window, in which it stays under 1 just above the plasmon, is looked for only where the plasmon lies under 5 eV.", "The absorption of a small sphere of it in water has no strong, clear peak between 0.5 and 5 eV, but rises to 25 μm² per μm³ by 5 eV. The sphere's plasmon needs ε₁ near −3.5 and a small ε₂.", "From 3.05 eV to 3.67 eV, ε₁ is negative for one polarisation and positive for another, and that is the widest of several such stretches. But to count as hyperbolic it has to be larger in size than ε₂ in both, and no such range is 0.05 eV wide. Within that stretch it comes nearest at 3.13 eV, where ε is −1.2 + 20i along c and 1.3 + 18i perpendicular to the bc plane."]}, "run_times": {"this_property": ["r²SCAN single point with independent-particle optics (12 atoms, 320 k-points, 160-point k-mesh for the optics, 201 bands, k·p interpolation between the k-points): 69 s on 16 vCPUs (AMD EPYC)."]}}